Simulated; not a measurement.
{"formula": "Co2Ti3Nb(PO4)6", "space_group": "R3", "property": "band gap and magnetic moments under pressure", "method": {"name": "r²SCAN+U (U = 2.3 eV on Co and 1.4 eV on Ti), from cells of slightly less and more volume with the shape and atoms relaxed, at 0 K", "program": "dft", "known_error": "In our tests of r²SCAN on nine mostly stiff crystals without moments, the gap's dE/d ln V was on average 1.0 eV from the measured one and its dE/dP 7 meV per GPa, though a soft crystal's error per GPa can be many times that, and those tests say nothing of a magnet's slopes."}, "notes": ["The remaining notes are on the crystal's structure and ground state.", "In our tests on oxides, the gap in r²SCAN with a U missed measured ones by 0.5 eV on average, and was about as often too wide as too narrow.", "r²SCAN+U can choose the wrong magnetic order, or give one to a crystal that really has none."], "caution": "Some of these results are doubtful; see the notes after them.", "values": {"gap_slope_with_pressure_meV_per_GPa": null, "gap_slope_with_log_volume_eV": null, "least_direct_gap_slope_with_log_volume_eV": null, "log_moment_slope_with_log_volume": -0.01, "hydrostatic_bulk_modulus_GPa": 129}, "structure": {"cell": {"a": 8.703, "c": 20.484}, "sites": [["Co", "3a", 0, 0, -0.0095], ["Co", "3a", 0, 0, 0.4941], ["Ti", "3a", 0, 0, 0.136], ["Ti", "3a", 0, 0, 0.3557], ["Ti", "3a", 0, 0, 0.6352], ["Nb", "3a", 0, 0, 0.8556], ["P", "9b", 0.0032, 0.2968, 0.7435], ["P", "9b", 0.007, 0.7155, 0.2449], ["O", "9b", -0.0091, 0.8104, 0.1846], ["O", "9b", 0.0132, 0.1957, 0.8043], ["O", "9b", 0.0063, 0.8075, 0.3069], ["O", "9b", 0.0213, 0.191, 0.4207], ["O", "9b", 0.0146, 0.8242, 0.9159], ["O", "9b", 0.1342, 0.4688, 0.3491], ["O", "9b", 0.167, 0.4848, 0.7396], ["O", "9b", 0.171, 0.6961, 0.235]], "relaxed_in": "r²SCAN+U (U = 2.3 eV on Co and 1.4 eV on Ti)", "starting_structure": "a calculated one from the Materials Project"}, "ground_state": {"method": "r²SCAN+U", "program": "dft", "energy_above_hull_meV_per_atom": 42, "band_gap_eV": 0.79, "magnetic_order": "antiferromagnetic", "kind_of_order_is_decided_in_this_method": false}, "notes_on_the_results": {"notes": ["With 2% less and more volume (steps of 0.02 in ln V), and the shape and atoms relaxed, in the same magnetic order, the pressure changes by +2.69 and −2.46 GPa, which is a bulk modulus of 129 GPa. Each 1% of volume changes a by 0.24% and c by 0.52%.", "The r²SCAN+U gap changes by −14 meV when squeezed and by +28 meV when stretched. Those make no single slope. The squeezed side alone gives a dE/d ln V of 0.68 eV and the stretched side 1.39, and neither counts as a result.", "The least direct gap changes by −15 meV when squeezed and by +28 meV when stretched. Those make no single slope. The squeezed side alone gives a dE/d ln V of 0.73 eV and the stretched side 1.42, and neither counts as a result.", "The integral of the spin density's size, which is 0.21 μB per atom, changes by −0.08% when squeezed and by −0.12% when stretched, so d ln m/d ln V is −0.01.", "The remaining notes are on the crystal's structure and ground state.", "The lowest calculated mixture of competing phases rests on the fitted energy of Co, with which that metal's compounds are usually off by 0.1 eV for each of its atoms, and seldom by over 0.3. Alloys and other metal-rich compounds of Co are left out in r²SCAN+U, and one of them might lower the mixture.", "The magnetic order is undecided, since the lowest states are too close to rank with confidence."]}, "run_times": {"this_property": ["r²SCAN+U relaxation in a fixed cell, 5 runs (72 atoms, 49 k-points, spin-polarised): from 2.4 min (5 steps) to 5.2 min (8 steps) on 16 vCPUs (AMD EPYC), summing to 17 min.", "r²SCAN+U single point with band energies, 3 runs (72 atoms, 49 k-points, bands at 31 k-points, spin-polarised): 91 s to 1.9 min each on 16 vCPUs (AMD EPYC), summing to 5.3 min.", "Together these used 5.9 vCPU-hours."]}}